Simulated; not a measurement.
{"film": "amorphous In–Zn oxide (In:Zn = 1:3)", "defect": "one added Cl", "series": "Added Cl atoms in amorphous In–Zn oxide (In:Zn = 1:3), from site to site", "method": "Plane-wave PAW DFT in our DFT code, at the one k-point (¼, ¼, ¼) and at the film's own fixed lattice. r²SCAN found the structures, with the middle of a smooth cutoff at 330 eV in the searches and then at 540 eV. HSE06, DD-PBE0 and HISS are single points at those structures, at 510 eV. DD-PBE0 has 1/ε∞ = 0.252 of exact exchange, by the film's calculated ε∞, and HISS is a double range-separated hybrid. An even number of electrons was relaxed without spin, and then tested for a lower magnetic state in r²SCAN, but not in the hybrids. \"HSE06, relaxed\" is no single point, but has each structure converged again in HSE06. At each charge DFT relaxed starting structures about the site. Where a first round of those gave a form of the wanted sort, with an even number of electrons, a learned potential proposed more. The lowest form of that sort was taken, which needn't be the lowest in the cell. Where hops were searched, it then settled, step by step, into any lower minimum that it reaches with its charge kept, either over less than 0.2 eV or, if that minimum is no hop away, by a way no higher than its lowest hop. The film wasn't annealed about it. Only the ion Cl⁻ was searched, between the film's atoms or in the place of an O that it pushes out. The first starts lay within about 3.5 Å of the chosen O, and were followed wherever they relaxed to. A formation energy has the Fermi level at the same method's conduction edge, counts Cl from ½Cl₂ at rest, and has Kumagai and Oba's correction for a charge's images. The edges are from a 2×2×2 mesh through Γ. Electrons that spread over more than a quarter of the atoms are the band's, and give no value. Atoms' charges and spins, lengths and harmonic wavenumbers are r²SCAN's, the last with all but the defect's own atoms held. A free energy adds the ideal gases, those atoms' modes and an O₂'s spin states, less the chosen O's three modes for each O of the film that those atoms include or replace, and no other change in the film's vibrations or edges. To see whether the glass itself had relaxed, each of r²SCAN's forms was undone and relaxed, which can miss a gain. A form one hop away wasn't, and may include one. It's the end of a hop that was recorded, and others may end lower. In, Ga and Zn count as bonded to O, F or N within 2.65, 2.35 and 2.5 Å, and to Cl within 0.35 more. Two anions are bonded within 2.1 Å, or 2.3 with Cl. A metal's count of O leaves out an added O₂. Its bond to O is broken or made if it passes that length by 0.15 Å on both sides. Coordinates are in Å from the middle of the defect's anions, or from the O that has most of a lone hole, as are a form's distances to the chosen site and to other forms. The film's change leaves out any atom that is added or taken out, with its bonds.", "film's_making": "The film is modelled by 7 cubic, periodic and stoichiometric cells of 153 atoms, with no surface and no hydrogen of their own. A learned potential cooled each from a melt, at 30 K/ps from 1,900 to 700 K, at no pressure. Most compositions were cooled more slowly, but those like this one then tend to crystallise. 3 more of this film's cells were dropped for beginning to crystallise. r²SCAN relaxed the cells to zero pressure, though a cube keeps a shear stress of about 1 GPa, and aged them: it put a vacancy (neutral, and +2) or a proton at each O, or a hydride beside each metal atom, relaxed, undid that and relaxed again, and kept any form that was over 0.04 eV lower with no O–O or metal–metal bond. A wider search can still find lower ones. A sputtered or ALD film isn't made so, and its structure may differ.", "known_errors": "At 30 sites of ten such defects in three compositions, r²SCAN's search was repeated with up to twice the starts and other random shakes. Of their 55 forms, 51 kept their energy within 0.05 eV. The other four differed by 0.3 to 0.5 eV (20 to 35% of r²SCAN's mean gap), two each way, so a search can miss a lower form. In cells four times as large, relaxed again in r²SCAN at the lower cutoff and with no new search, 55 formation energies moved by 0.13 eV, and 39 levels by 0.12 (root mean squares; both about 9% of that gap). Those of charged added O, of two holes and of two trapped electrons moved by up to 0.5. At the same structures, 16 r²SCAN levels differed in VASP by 0.04 eV, and 47 formation energies by 0.08 (root mean squares; 3 and 6% of that gap).", "lab_check": "No energy or level of this defect in an amorphous film was compared with a measurement, so those and their trends with composition are unchecked. In crystals, the enthalpies of making ZnCl₂, GaCl₃ and InCl₃ from their metals' oxides and Cl₂, with O₂ given off, were compared with measured ones, at 298 K and with r²SCAN's harmonic modes. HSE06's were 0.06 eV off for each Cl (a root mean square; 25% of these small enthalpies), within our bar of 0.2 eV, r²SCAN's 28%, DD-PBE0's 24% and HISS's 9%. HSE06's changes between metals were off by 12% of the measured changes, within our bar of 50%. None has dispersion, which would lower these open crystals, so errors may cancel there. HSE06's gap of amorphous InGaZnO₄ is 21% under measured ones, and DD-PBE0's and HISS's are 8 to 9% over.", "cell": {"atoms": "In18 Zn54 O81", "side_Å": 12.42, "film's_density_g/cm³": 6.03}, "site": "cell 7, site 131, an O that was chosen at random, apart from its cell's others", "cell's_gap_eV": {"r²SCAN": 0.84, "HSE06": 1.93, "DD-PBE0": 2.64, "HISS": 2.81, "HSE06, relaxed": 1.99}, "calculated_static_permittivity_in_the_correction": 13.3, "charges": [{"charge": "−1", "starting_structures": "45", "it_is": "a chloride ion", "its_anions": [{"atom": "Cl", "its_metals_(and_how_many_O_each_has)": "Zn at 2.51 Å (4 O), Zn at 2.53 Å (4 O), In at 2.71 Å (5 O), Zn at 2.75 Å (4 O)", "Bader_charge_e": -0.68}], "from_the_chosen_site_Å": 6.21, "film's_change": {"furthest_move": "Zn by 0.73 Å", "move_over_0.5_Å": "1 Zn and 2 O", "bonds_broken": "2 Zn–O", "bonds_made": "1 In–O and 2 Zn–O"}, "atoms_within_3.5_Å_xyz": "Cl 0.00 0.00 0.00; Zn -1.75 1.53 0.95; Zn 0.72 -0.08 2.43; In 2.59 -0.68 -0.41; Zn 0.50 1.86 -1.97; O 1.09 -2.22 -1.24; O -0.77 2.62 -0.55; O -0.16 1.79 2.21; O 1.85 -1.65 1.44; Zn -0.12 -1.37 -2.59; Zn -2.64 -1.17 -0.57; O -1.94 -0.64 -2.29; O -1.65 -2.54 0.48; O 2.39 1.40 -1.34; O -2.97 0.00 0.98; In 0.38 -3.07 0.64; Zn -2.10 -1.44 2.09; O 0.33 0.45 -3.40", "its_own_atoms'_wavenumbers_cm⁻¹": [278, 191, 165], "formation_energy_eV": {"r²SCAN": -0.44, "HSE06": -0.35, "DD-PBE0": -0.68, "HISS": -0.98, "HSE06, relaxed": -0.37}, "of_which_the_images'_correction_in_r²SCAN_eV": 0.13, "to_add_for_a_free_energy_eV": {"against": "1 bar of Cl₂", "100 °C": 0.35}}], "note_on_the_runs": "A run of rough relaxations has up to four, with the time of all and the steps of the longest.", "run_times": ["rough r²SCAN relaxations of a search, in our DFT code, 13 runs (153 to 154 atoms): 61 to 1,798 s each on 4 vCPUs (AMD EPYC, Intel Xeon).", "relaxations with a learned potential, and not DFT (154 atoms): 5 s on one shared H100.", "r²SCAN relaxation and single point, in our DFT code, 2 runs (153 to 154 atoms): 355 to 494 s each on 8 vCPUs (Intel Xeon).", "single points in HSE06, DD-PBE0, HISS, with the search for lower states, in our DFT code (154 atoms): 39 s on one H100.", "HSE06 relaxation and single point, in our DFT code (154 atoms): 21 s on one H100.", "r²SCAN force constants by finite differences, in our DFT code, 2 runs (153 to 154 atoms): 171 to 232 s each on 8 vCPUs (AMD EPYC, Intel Xeon).", "the molecule Cl₂ in each method, with its modes, in our DFT code (2 atoms): 154 s on 8 vCPUs (AMD EPYC).", "rough r²SCAN relaxations of a search, in our DFT code (153 atoms): 7 s on one H200.", "r²SCAN relaxation and single point, in our DFT code (153 atoms): 12 s on one H200.", "single points in HSE06, DD-PBE0, HISS, with the search for lower states, in our DFT code (153 atoms): 45 s on one H200.", "HSE06 relaxation and single point, in our DFT code (153 atoms): 32 s on one H200.", "single points in r²SCAN, HSE06, DD-PBE0, HISS, with the search for lower states, in our DFT code (153 atoms): 113 s on one H200.", "single points in HSE06, with the search for lower states, in our DFT code (153 atoms): 38 s on one H200."]}